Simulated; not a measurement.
{"material": "amorphous As₅₀Sn₁₅Sb₅Te₃₀", "nominal_atomic_percent": {"As": 50.0, "Sb": 5.0, "Sn": 15.0, "Te": 30.0}, "how_its_cells_were_made": "A learned potential (a NEP) cooled 6 melts of about 100 atoms (starting temperature 1200 K) at 0.7 K/ps, under 0.3 GPa, and another, PET-MAD, annealed them. VASP, in r²SCAN+rVV10 without spin, then relaxed each glass's atoms and volume at 0 K. The melts were cooled under a load, which was chosen to bring six trial glasses near their measured densities. So fast a quench leaves more disorder than a real glass has, and the composition may really crystallise or unmix.", "cell": "Number 5 of 6. One cell's values scatter about the glass's.", "atoms_in_the_cell": {"As": 49, "Sb": 5, "Sn": 15, "Te": 29}, "structure": {"method": "A learned potential's quench, last relaxed in r²SCAN+rVV10 by our DFT code.", "cubic_cell_side_angstrom": 14.339, "positions_angstrom": {"As": [[3.19, 6.81, 11.06], [7.0, 12.73, 1.68], [0.21, 11.84, 10.84], [7.67, 11.56, 3.72], [13.11, 13.49, 12.05], [8.76, 1.99, 6.95], [2.98, 9.15, 1.93], [8.66, 4.17, 1.47], [2.99, 12.05, 4.27], [4.88, 7.02, 6.43], [11.28, 2.19, 6.72], [14.23, 10.79, 2.82], [3.74, 9.73, 4.26], [11.72, 14.26, 7.66], [11.5, 3.85, 8.52], [3.1, 10.83, 12.42], [0.46, 7.53, 4.57], [11.68, 2.5, 0.42], [13.13, 6.26, 10.07], [11.1, 4.62, 1.48], [0.5, 4.48, 9.73], [14.11, 8.04, 11.5], [0.52, 13.6, 13.85], [0.62, 8.49, 2.31], [9.45, 0.35, 8.68], [9.45, 0.85, 2.45], [7.41, 10.41, 13.28], [0.97, 11.14, 13.61], [9.54, 9.33, 5.9], [1.72, 4.95, 11.76], [1.84, 5.57, 8.0], [11.46, 9.83, 4.35], [3.59, 3.42, 11.41], [1.58, 5.26, 4.53], [2.88, 2.2, 9.36], [3.73, 3.97, 7.81], [8.76, 2.88, 3.63], [6.13, 12.05, 11.74], [0.12, 4.68, 6.44], [9.17, 2.06, 0.21], [6.3, 5.01, 6.22], [5.83, 10.73, 0.81], [0.1, 3.91, 3.04], [8.73, 9.95, 9.52], [1.94, 11.46, 1.54], [4.58, 12.33, 13.69], [10.01, 11.04, 7.65], [0.81, 11.16, 5.11], [1.96, 9.04, 5.81]], "Sb": [[8.88, 4.37, 8.26], [3.54, 13.15, 6.64], [4.72, 14.06, 2.35], [11.2, 7.6, 7.13], [6.26, 9.05, 5.23]], "Sn": [[3.62, 12.66, 10.27], [10.84, 2.46, 10.84], [5.92, 1.48, 12.03], [4.25, 6.53, 2.89], [3.04, 2.89, 0.14], [3.79, 8.03, 13.41], [3.23, 2.65, 5.19], [9.85, 10.78, 2.44], [5.2, 5.1, 9.88], [11.57, 10.2, 13.52], [8.66, 13.81, 4.93], [12.27, 7.0, 0.67], [11.35, 3.76, 4.19], [12.7, 10.01, 10.24], [14.14, 3.13, 13.33]], "Te": [[7.91, 12.73, 7.71], [1.13, 13.07, 8.73], [12.12, 1.13, 2.78], [5.12, 0.79, 9.13], [12.02, 5.01, 12.13], [5.52, 4.1, 3.88], [4.69, 10.98, 7.98], [8.81, 5.71, 5.68], [1.67, 8.59, 9.81], [9.44, 8.73, 0.53], [1.71, 1.78, 2.63], [7.99, 13.83, 12.06], [7.4, 3.9, 11.36], [11.03, 12.57, 0.66], [13.55, 1.32, 10.7], [6.46, 8.2, 12.31], [5.9, 7.72, 8.76], [11.51, 7.31, 3.55], [5.75, 1.88, 0.83], [13.12, 9.77, 7.5], [10.3, 11.51, 11.03], [2.49, 0.4, 12.6], [0.18, 2.1, 6.4], [4.76, 5.52, 0.28], [11.5, 13.11, 5.29], [5.42, 0.49, 5.16], [0.48, 5.42, 0.94], [10.07, 7.68, 9.74], [6.91, 7.68, 2.91]]}}, "density": {"method": "The volume that VASP's r²SCAN+rVV10 gave after the learned potential's quench.", "known_error": "It was about 4% under the measured density in 32 chalcogenide glasses and films.", "g_per_cm3": 5.5}, "thermal_conductivity": {"method": "Calculated by the harmonic theory of Allen and Feldman, in r²SCAN+rVV10 without spin, by our plane-wave PAW DFT code. That relaxed the cell's atoms again at its volume, to 0.003 eV/Å, and found its force constants by perturbation theory, at 300 eV and Γ. They were interpolated to 4×4×4 wavevectors. The long-ranged forces of the Born charges are left out in this cell, where the filled and empty levels at that k-point, which may be a defect's, lie within 0.5 eV, and the levels there are smeared by 0.05 eV. A mode's diffusivity sums its couplings to the others by the heat flux, and we gave that sum's delta function a Gaussian's standard deviation of 0.35 meV, which is four spacings of the lower half of the modes. The modes have Bose–Einstein statistics, and the structure is frozen at every temperature. Anharmonicity, the long free paths of sound waves, any electrons' heat and a film's interfaces are left out.", "known_error": "It usually reads low, and it failed its check on changes. For about 35 chalcogenide glasses and films at room temperature, it gave a median of about 0.75 of the measured value, and 0.6 to 1.15 for eight in ten. Most bulk selenides read about 0.7, as did Ge₂Sb₂Te₅, the best-measured film, while one laboratory's films and two Te-rich glasses mostly read high. It followed the changes among bulk Ge–Ga–Se glasses, but among like tellurides it did worse than assuming none. Other temperatures are unchecked, and many such glasses soften or crystallise below 600 K.", "cautions": ["Some of these results are doubtful; see the notes after them."], "at_300_k_w_per_m_k": 0.154, "along_x_y_and_z_at_300_k_w_per_m_k": [0.128, 0.167, 0.168], "by_temperature_w_per_m_k": {"100 K": 0.144, "150 K": 0.15, "200 K": 0.152, "250 K": 0.154, "300 K": 0.154, "400 K": 0.155, "500 K": 0.155, "600 K": 0.155}, "notes_on_the_results": {"cautions": ["In this cell, some interpolated modes away from Γ are imaginary, and are left out."]}}, "run_times": ["r²SCAN+rVV10 relaxation, perturbation theory and Allen–Feldman sums in our DFT code (98 atoms): 1,004 s on 16 vCPUs (AMD EPYC)."]}